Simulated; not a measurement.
{"material": "amorphous SiO₂/largely crystalline HfO₂ with an oxide layer of 50% Be and 50% Ra", "family": "dipole layers between amorphous silica and largely crystalline hafnia", "design": {"dopant": "Ra", "codopant": "Be", "share": 50}, "added_cations_1e14_per_cm2": {"Be": 3.63, "Ra": 3.63}, "method": "Learned potentials made this structure. NEP89 quenched the two films, and PET-MAD relaxed them, and then, with every mass set to 25 u, melted the middle of the stack at 5000 K, held it at 3200 K for 4.5 ps, cooled it to 1400 K in 9 ps and then to 100 K, and relaxed it. r²SCAN at 500 eV (PAW, Γ point, dipole correction) then relaxed it for up to 12 steps, towards 0.12 eV/Å. Atoms tagged 0 stayed where the potentials put them, and those tagged 2 moved as one body. The undoped stacks' and crystalline oxides' values were calculated beforehand in the DFT code, with the same PAW files. A threshold shift is the vacuum step of a blank, which is the same stack with a layer of HfO₂, less this stack's.", "check_against_measurements": "This method missed its check: for six elements, differences between mean shifts were 0.32 V off, where 0.25 was allowed and predicting no change gives 0.44. That supports a large change's direction, and not its size. The other quantities are unchecked. No measured shift was compared for Be. No measured shift was compared for Ra.", "limits": "There is no silicon channel, gate metal or fixed charge, and the layer was put at the interface by hand. The potentials have no explicit long-range electrostatics. PET-MAD's energies favour large dipoles more than r²SCAN's do, so it probably exaggerates differences between layers. The slab's free faces can set its gap. The melt's height is fixed by an assumed volume for each oxide, which the added thickness mostly repeats.", "note": "This is one small glass. Its step scatters from glass to glass by 0.6 to 1.2 V, depending on the layer, so only the mean of many is a prediction. A state's shares are as the DFT code divides it among the atoms, and another division would give other shares.", "zero_of_the_shifts": "The blank only adds HfO₂ to HfO₂, which should shift nothing, yet its vacuum step lies 0.26 ± 0.05 V from that of the stack with no layer, for an unknown cause. So the zero of these shifts is unsure by about that much, and those from the blank were mostly more negative than the measured ones.", "threshold_shift_of_all_cells_V": {"mean": -0.628, "standard_error": 0.077, "cells": 128, "mean_from_the_stack_with_no_layer": -0.363}, "r2SCAN": {"vacuum_step_hafnia_less_silica_eV": -1.191, "slab_gap_eV": 4.148, "highest_filled_state_shares": {"Si": 0.01, "O": 0.92, "Hf": 0.02, "Ra": 0.03, "Be": 0.03}, "lowest_empty_state_shares": {"Si": 0.0, "O": 0.38, "Hf": 0.59, "Ra": 0.03, "Be": 0.0}, "threshold_shift_V": -0.642, "largest_force_left_eV_per_angstrom": 0.093, "dopants": {"Be": {"effective_coordination_number": 3.51, "oxygen_bond_angstrom": 1.591, "share_of_its_oxygens_on_Si": 0.5, "share_of_its_oxygens_on_Hf": 0.5}, "Ra": {"effective_coordination_number": 7.85, "oxygen_bond_angstrom": 2.857, "share_of_its_oxygens_on_Si": 0.55, "share_of_its_oxygens_on_Hf": 0.59}}, "Si_O_Si_bridges": 43, "oxygens_on_one_Si": 10, "O_O_bonds": 0}, "structure_from_the_learned_potentials": {"cell_angstrom": [10.5, 10.5, 29.0], "elements": "Si O O O O Si O Si O O O O O O O O Si O O O O Si Si O Si Si Si Si O O O O O O O O O Si O O O Si Si O O O Si O Si Si Si Si O O Si O O O O O O O Si Si O O Si Si O Si O O Hf O O O Hf O O Hf O Hf Hf Hf O O O Hf Hf Hf O O O O O O O O O O O Hf O Hf Hf O O O Hf Hf O Hf O Hf O O O O O Hf Hf O O O O O Hf O O O O Hf Hf O Hf O O O O O O O Hf Hf Ra Be O Be O Be O Ra Ra O O Ra O O Be O", "tags": "1111100110011010000000000111011101111111110010011001101101101011000000012121111111212112121212121221222211211111112122222122211122122111222212221111111111111111", "positions_angstrom": [[2.623, 0.239, 11.235], [5.684, 3.658, 11.067], [7.842, 9.929, 12.889], [10.397, 8.987, 12.466], [4.05, 0.031, 10.503], [8.188, 0.898, 6.921], [1.486, 5.811, 5.272], [1.42, 5.672, 11.526], [10.41, 5.693, 12.223], [5.612, 6.841, 7.268], [10.018, 4.666, 8.531], [7.97, 3.198, 9.712], [8.44, 7.625, 13.446], [2.063, 1.444, 7.892], [8.59, 8.755, 10.654], [3.98, 1.221, 5.943], [5.26, 0.381, 6.514], [0.76, 6.857, 7.587], [5.217, 0.581, 8.114], [10.128, 4.132, 6.025], [8.543, 2.496, 7.247], [6.962, 6.324, 8.067], [1.515, 7.2, 6.181], [6.756, 0.891, 6.109], [4.861, 9.972, 9.222], [1.408, 8.401, 12.754], [9.215, 2.329, 10.325], [7.809, 1.026, 12.673], [9.312, 0.175, 5.946], [1.95, 7.168, 11.857], [7.596, 3.125, 15.851], [1.312, 7.852, 14.275], [3.102, 7.544, 6.395], [1.504, 10.402, 10.116], [2.217, 4.444, 12.183], [4.206, 3.051, 13.142], [6.258, 9.452, 9.859], [8.851, 2.892, 14.862], [2.366, 9.698, 12.473], [10.29, 1.692, 9.305], [6.516, 5.48, 9.372], [2.628, 2.958, 12.798], [1.259, 4.335, 5.985], [4.125, 8.691, 8.529], [1.457, 5.606, 9.919], [7.865, 5.227, 7.201], [2.407, 1.551, 6.261], [7.885, 5.048, 11.546], [9.269, 4.546, 12.197], [0.943, 5.465, 8.408], [9.067, 4.085, 7.28], [7.73, 9.133, 9.285], [1.698, 2.549, 14.018], [0.387, 9.993, 7.811], [8.795, 8.771, 12.268], [2.477, 1.783, 11.658], [1.448, 0.438, 5.566], [6.432, 1.766, 12.772], [3.83, 6.412, 15.414], [7.754, 7.709, 8.5], [9.95, 3.324, 11.393], [8.077, 10.421, 8.266], [6.952, 4.306, 10.39], [7.606, 7.915, 14.884], [0.643, 8.482, 5.628], [5.111, 9.277, 6.189], [0.287, 9.986, 6.188], [4.492, 8.036, 7.073], [2.027, 2.975, 5.528], [0.948, 0.635, 8.812], [1.867, 4.512, 7.488], [10.232, 2.879, 15.653], [8.617, 9.883, 22.19], [6.479, 8.139, 17.691], [4.737, 9.876, 23.676], [3.629, 4.959, 17.928], [9.744, 1.088, 19.425], [5.4, 10.094, 16.276], [8.808, 9.884, 20.136], [4.813, 8.196, 16.109], [6.116, 3.117, 19.772], [5.253, 8.322, 19.633], [0.783, 1.122, 23.287], [2.412, 6.676, 18.638], [7.502, 1.134, 21.907], [6.301, 4.793, 17.741], [8.479, 1.198, 17.822], [6.034, 1.129, 23.3], [7.689, 6.452, 18.031], [3.374, 6.367, 22.196], [3.893, 9.958, 20.091], [1.928, 9.869, 23.714], [9.006, 6.368, 19.98], [4.737, 6.371, 23.678], [6.291, 6.493, 19.667], [1.929, 6.367, 23.714], [2.019, 4.278, 16.128], [7.182, 6.383, 23.728], [1.932, 2.868, 23.714], [7.794, 6.571, 15.846], [4.787, 4.627, 21.712], [0.785, 8.12, 23.291], [4.783, 1.124, 21.715], [0.784, 4.62, 23.29], [2.179, 3.348, 18.059], [0.134, 10.142, 18.408], [4.74, 2.879, 23.669], [4.008, 7.937, 18.098], [7.388, 3.03, 17.983], [9.964, 8.344, 19.48], [1.151, 5.084, 18.815], [5.166, 1.305, 19.662], [1.908, 1.911, 16.741], [9.941, 4.482, 19.605], [10.03, 1.134, 21.703], [3.518, 2.545, 19.46], [10.034, 8.128, 21.707], [4.787, 8.119, 21.718], [9.987, 9.883, 23.661], [6.034, 4.629, 23.302], [8.62, 6.383, 22.196], [3.086, 8.981, 15.683], [7.505, 8.131, 21.91], [7.183, 2.881, 23.722], [7.18, 9.881, 23.719], [1.38, 8.077, 19.449], [5.091, 4.866, 19.444], [6.286, 10.055, 19.332], [2.256, 1.12, 21.899], [9.988, 6.378, 23.669], [8.856, 4.643, 17.928], [8.618, 2.884, 22.191], [3.373, 9.87, 22.197], [0.595, 2.64, 19.177], [6.975, 10.193, 17.342], [3.715, 6.336, 20.152], [10.032, 4.631, 21.706], [2.26, 8.118, 21.906], [7.504, 4.636, 21.912], [2.256, 4.619, 21.901], [8.66, 2.879, 19.955], [9.99, 2.879, 23.663], [6.036, 8.127, 23.305], [3.372, 2.871, 22.192], [2.599, 10.278, 17.891], [2.934, 5.511, 16.327], [9.293, 7.652, 17.774], [1.423, 2.9, 15.493], [8.58, 1.169, 11.25], [2.392, 7.632, 15.415], [1.853, 6.844, 16.72], [10.325, 5.801, 15.504], [0.008, 10.404, 15.382], [5.939, 1.566, 17.788], [8.086, 9.266, 15.704], [5.75, 4.836, 14.488], [8.762, 1.534, 13.942], [8.851, 4.136, 13.736], [5.372, 2.682, 12.182], [6.033, 7.849, 14.539]]}, "structure_after_r2SCAN": {"cell_angstrom": [10.5, 10.5, 29.0], "elements": "Si O O O O Si O Si O O O O O O O O Si O O O O Si Si O Si Si Si Si O O O O O O O O O Si O O O Si Si O O O Si O Si Si Si Si O O Si O O O O O O O Si Si O O Si Si O Si O O Hf O O O Hf O O Hf O Hf Hf Hf O O O Hf Hf Hf O O O O O O O O O O O Hf O Hf Hf O O O Hf Hf O Hf O Hf O O O O O Hf Hf O O O O O Hf O O O O Hf Hf O Hf O O O O O O O Hf Hf Ra Be O Be O Be O Ra Ra O O Ra O O Be O", "tags": "1111100110011010000000000111011101111111110010011001101101101011000000012121111111212112121212121221222211211111112122222122211122122111222212221111111111111111", "positions_angstrom": [[2.721, 0.431, 11.205], [6.197, 4.032, 11.554], [8.24, 10.094, 12.884], [10.649, 9.025, 12.162], [4.106, 0.113, 10.468], [8.188, 0.898, 6.921], [1.486, 5.811, 5.272], [1.739, 5.833, 11.458], [10.791, 5.844, 12.249], [5.612, 6.841, 7.268], [10.018, 4.666, 8.531], [8.059, 3.315, 9.742], [8.72, 7.802, 13.388], [2.063, 1.444, 7.892], [8.648, 8.85, 10.597], [3.98, 1.221, 5.943], [5.26, 0.381, 6.514], [0.76, 6.857, 7.587], [5.217, 0.581, 8.114], [10.128, 4.132, 6.025], [8.543, 2.496, 7.247], [6.962, 6.324, 8.067], [1.515, 7.2, 6.181], [6.756, 0.891, 6.109], [4.861, 9.972, 9.222], [1.642, 8.541, 12.597], [9.362, 2.487, 10.304], [8.007, 1.168, 12.672], [9.312, 0.175, 5.946], [2.289, 7.346, 11.698], [7.785, 3.565, 15.673], [1.541, 8.063, 14.116], [3.102, 7.544, 6.395], [1.56, 10.525, 10.144], [2.61, 4.636, 12.06], [4.431, 3.175, 13.182], [6.255, 9.423, 9.84], [9.033, 3.263, 14.707], [2.505, 9.926, 12.466], [10.325, 1.754, 9.234], [6.501, 5.494, 9.376], [2.893, 3.144, 12.741], [1.259, 4.335, 5.985], [4.125, 8.691, 8.529], [1.545, 5.671, 9.87], [7.865, 5.227, 7.201], [2.407, 1.551, 6.261], [8.362, 5.469, 11.214], [9.568, 4.808, 12.057], [0.943, 5.465, 8.408], [9.067, 4.085, 7.28], [7.733, 9.14, 9.27], [1.883, 2.785, 13.915], [0.387, 9.993, 7.811], [9.041, 8.89, 12.171], [2.666, 1.984, 11.583], [1.448, 0.438, 5.566], [6.527, 1.658, 12.679], [4.076, 6.853, 15.185], [7.754, 7.709, 8.5], [10.172, 3.522, 11.276], [8.077, 10.421, 8.266], [7.222, 4.541, 10.461], [7.866, 8.318, 14.764], [0.643, 8.482, 5.628], [5.111, 9.277, 6.189], [0.287, 9.986, 6.188], [4.492, 8.036, 7.073], [2.027, 2.975, 5.528], [0.948, 0.635, 8.812], [1.867, 4.512, 7.488], [10.436, 3.327, 15.45], [8.968, 10.392, 21.98], [6.792, 8.634, 17.543], [5.087, 10.385, 23.467], [3.909, 5.422, 17.713], [10.044, 1.569, 19.175], [5.65, 10.541, 16.101], [9.135, 10.386, 19.935], [5.043, 8.666, 15.866], [6.428, 3.584, 19.582], [5.559, 8.81, 19.396], [1.133, 1.631, 23.078], [2.708, 7.149, 18.426], [7.853, 1.643, 21.697], [6.572, 5.27, 17.575], [8.746, 1.689, 17.626], [6.385, 1.638, 23.091], [7.962, 6.922, 17.86], [3.725, 6.876, 21.986], [4.218, 10.447, 19.885], [2.278, 10.378, 23.505], [9.314, 6.856, 19.806], [5.087, 6.88, 23.468], [6.574, 6.968, 19.487], [2.28, 6.876, 23.505], [2.28, 4.7, 15.913], [7.532, 6.892, 23.519], [2.282, 3.377, 23.504], [7.97, 6.983, 15.735], [5.137, 5.136, 21.503], [1.135, 8.629, 23.082], [5.133, 1.633, 21.506], [1.134, 5.129, 23.081], [2.466, 3.82, 17.885], [0.428, 10.614, 18.185], [5.09, 3.388, 23.46], [4.314, 8.397, 17.866], [7.653, 3.51, 17.785], [10.289, 8.846, 19.245], [1.456, 5.558, 18.643], [5.469, 1.783, 19.444], [2.105, 2.366, 16.598], [10.235, 4.97, 19.401], [10.38, 1.643, 21.494], [3.829, 3.109, 19.326], [10.385, 8.637, 21.498], [5.138, 8.628, 21.508], [10.338, 10.392, 23.452], [6.384, 5.138, 23.093], [8.97, 6.892, 21.986], [3.29, 9.38, 15.416], [7.855, 8.64, 21.701], [7.533, 3.39, 23.513], [7.53, 10.39, 23.51], [1.699, 8.561, 19.238], [5.371, 5.327, 19.24], [6.604, 10.557, 19.121], [2.606, 1.628, 21.69], [10.339, 6.886, 23.459], [9.132, 5.106, 17.742], [8.968, 3.393, 21.982], [3.723, 10.379, 21.988], [0.887, 3.138, 19.002], [7.268, 10.658, 17.109], [4.028, 6.84, 19.941], [10.382, 5.14, 21.497], [2.611, 8.627, 21.696], [7.855, 5.145, 21.702], [2.607, 5.128, 21.691], [8.975, 3.368, 19.776], [10.341, 3.388, 23.454], [6.386, 8.636, 23.095], [3.723, 3.38, 21.983], [2.926, 10.727, 17.663], [3.184, 5.948, 16.127], [9.613, 8.062, 17.59], [1.636, 3.328, 15.368], [8.797, 1.346, 11.268], [2.686, 7.957, 15.2], [2.144, 7.234, 16.53], [10.519, 6.19, 15.383], [0.533, 10.911, 15.017], [6.194, 2.056, 17.572], [8.381, 9.666, 15.548], [6.038, 5.337, 14.219], [8.899, 1.845, 13.894], [8.957, 4.442, 13.525], [5.657, 2.826, 12.344], [6.311, 8.318, 14.341]]}, "run_times": ["melt and quench of 2 cells with the learned potential PET-MAD, 64 runs (160 atoms): 2,158 to 6,108 s each on 4 vCPUs (AMD EPYC, Intel Xeon).", "r²SCAN relaxation, 128 runs (160 atoms): 242 to 1,417 s each on 16 vCPUs (AMD EPYC, Intel Xeon).", "HSE06 single point, 4 runs (160 atoms): 644 to 973 s each on 16 vCPUs (AMD EPYC, Intel Xeon)."]}